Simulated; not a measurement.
{"formula": "Cu2PtGa", "space_group": "P2_1/m", "property": "Bader charges", "method": {"name": "r²SCAN, with Bader's analysis of the density", "program": "our DFT code", "known_error": "In our tests on over 100 crystals, our DFT code's and VASP's mean charges of an element differed by 0.01 e in the median, and by about 0.3 e at most, in perchlorates, where our DFT code's match a calculation with all the electrons."}, "notes": ["A Bader charge is not an oxidation state: in a salt it's usually smaller, and in an alloy it also counts how the atoms share the space.", "Our own script averages the atoms' charges, and gives any maximum of the density on a bond between two like atoms of a non-metal or metalloid to those atoms.", "Electrons between the atoms, as in an electride, count as an atom's unless the density has a maximum there.", "The values leave out spin–orbit coupling."], "caution": "The crystal's structure or ground state is in some doubt; see the notes after the results.", "values": {"mean_charges_e": {"Cu": 0.11, "Pt": -0.87, "Ga": 0.64}, "mean_basin_volumes_Å3": {"Cu": 11.5, "Pt": 18.7, "Ga": 11.5}}, "structure": {"cell": {"a": 5.152, "b": 3.934, "c": 5.259, "beta": 94.8}, "sites": [["Cu", "2e", 0.1052, 0.25, 0.1216], ["Cu", "2e", 0.6082, 0.25, 0.096], ["Pt", "2e", 0.1771, 0.25, 0.6339], ["Ga", "2e", 0.671, 0.25, 0.6319]], "relaxed_in": "r²SCAN", "starting_structure": "a calculated one from the Alexandria database"}, "ground_state": {"method": "r²SCAN", "program": "our DFT code", "energy_above_hull_meV_per_atom": 40, "magnetic_order": "none"}, "notes_on_the_results": {"notes": ["The remaining notes are on the crystal's structure and ground state.", "Another structure of this formula, one from Alexandria in space group I-4m2, lies 26 meV per atom below the crystal."]}, "run_times": {"this_property": ["Our DFT code, r²SCAN single point with Bader charges (8 atoms, 882 k-points): 21 s on 16 vCPUs (Intel Xeon)."]}}